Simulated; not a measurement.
{"formula": "LiGaSi2O6", "space_group": "C2/c", "property": "Seebeck coefficient against doping and temperature", "of": {"carriers": "electrons"}, "method": {"name": "Boltzmann equation at a constant relaxation time, on r²SCAN's bands with spin–orbit coupling", "program": "The DFT code and BoltzTraP2 26.3.1", "known_error": "In our only tests with gaps over 1 eV in r²SCAN, on three oxides and TiCoSb, whose gaps reach 2.2 eV, it fell short of all 14 measured coefficients, typically by a third."}, "notes": ["BoltzTraP2 interpolated the bands from 178 k-points that symmetry leaves distinct, and misses further points near the edges by about 1 meV.", "Each mass is that of one parabolic band with as many electrons and the same conductivity or Seebeck coefficient.", "The values without an axis are for grains of all orientations side by side. In so low a symmetry the axes are the conductivity's principal ones, which are found anew at each doping and temperature.", "While one sign of carrier conducts, the coefficient depends on how the relaxation time changes with energy, and not on its length. The second set of values has scattering in proportion to the density of states, which in doped crystals missed measurements by more, nearly always falling short, and sometimes had the wrong sign.", "The highest power factor is sought among the dopings of 10¹⁷ to 10²¹ per cm³ that give the coefficient the carriers' own sign, and leave the Fermi level within 0.5 eV of the gap.", "Doping only moves the Fermi level in the static crystal's bands, which is crude at 10²¹ per cm³. Phonon drag and polarons are left out, and whether the crystal can be so doped or so heated isn't calculated.", "The remaining notes are on the crystal's structure and ground state.", "The gap in r²SCAN is typically 20 to 30% too narrow, by our tests."], "caution": "Some of these results are doubtful; see the notes after them.", "values": {"net_doping_per_cm3": [1e+18, 1e+19, 1e+20, 1e+21], "seebeck_coefficient_microvolt_per_K": {"300 K": [-393, -203, -63, null], "600 K": [-483, -288, -117, null], "900 K": [-537, -340, -158, null]}, "seebeck_coefficient_with_scattering_by_density_of_states_microvolt_per_K": {"300 K": [-344, -161, -40, null], "600 K": [-434, -241, -80, null], "900 K": [-486, -290, -114, null]}, "seebeck_coefficient_by_axis_microvolt_per_K": {"best conducting": {"300 K": [-393, -203, -64, null], "600 K": [-484, -288, -117, null], "900 K": [-537, -341, -159, null]}, "second": {"300 K": [-393, -203, -63, null], "600 K": [-483, -288, -117, null], "900 K": [-537, -340, -158, null]}, "third": {"300 K": [-393, -203, -63, null], "600 K": [-483, -288, -116, null], "900 K": [-536, -339, -157, null]}}, "conductivity_over_relaxation_time_1e18_per_ohm_m_s": {"300 K": [0.061, 0.6, 5.7, null], "600 K": [0.059, 0.59, 5.6, null], "900 K": [0.057, 0.57, 5.5, null]}, "conductivity_over_relaxation_time_by_axis_1e18_per_ohm_m_s": {"best conducting": {"300 K": [0.065, 0.65, 6.2, null], "600 K": [0.063, 0.63, 6.1, null], "900 K": [0.061, 0.61, 6.0, null]}, "second": {"300 K": [0.061, 0.6, 5.8, null], "600 K": [0.059, 0.59, 5.7, null], "900 K": [0.057, 0.57, 5.5, null]}, "third": {"300 K": [0.056, 0.56, 5.3, null], "600 K": [0.054, 0.54, 5.2, null], "900 K": [0.052, 0.52, 5.1, null]}}, "fermi_level_above_the_conduction_band_bottom_eV": {"300 K": [-0.05, 0.02, 0.16, null], "600 K": [-0.16, -0.03, 0.15, null], "900 K": [-0.29, -0.11, 0.12, null]}, "conductivity_mass_in_electron_masses": {"300 K": [0.47, 0.47, 0.49, null], "600 K": [0.48, 0.48, 0.5, null], "900 K": [0.49, 0.5, 0.51, null]}, "seebeck_mass_in_electron_masses": {"300 K": [0.46, 0.46, 0.47, null], "600 K": [0.46, 0.46, 0.47, null], "900 K": [0.47, 0.47, 0.47, null]}, "highest_power_factor_over_relaxation_time_1e10_W_per_m_K2_s": {"300 K": 2.8, "600 K": 7.8, "900 K": 14}, "doping_at_that_power_factor_per_cm3": {"300 K": 3e+19, "600 K": 7e+19, "900 K": 1e+20}, "seebeck_coefficient_at_that_power_factor_microvolt_per_K": {"300 K": -129, "600 K": -136, "900 K": -135}, "gap_of_these_bands_eV": 5.39}, "structure": {"cell": {"a": 9.563, "b": 8.594, "c": 5.274, "beta": 110.34}, "sites": [["Li", "4e", 0, 0.243, 0.25], ["Ga", "4e", 0, 0.5987, 0.25], ["Si", "8f", 0.2026, 0.0912, 0.7383], ["O", "8f", 0.114, 0.4159, 0.1444], ["O", "8f", 0.133, 0.2616, 0.6707], ["O", "8f", 0.1432, -0.0034, 0.4537]], "relaxed_in": "r²SCAN", "starting_structure": "a measured one from the Crystallography Open Database"}, "ground_state": {"method": "r²SCAN", "program": "dft", "energy_above_hull_meV_per_atom": 13, "magnetic_order": "none"}, "notes_on_the_results": {"notes": ["The bands have a gap of 5.39 eV, against a gap of 5.38 eV without spin–orbit coupling.", "Within 0.3 eV of their bottom, the conduction bands have minima at Γ (one valley).", "A null Seebeck coefficient at one doping is where the Fermi level would lie over 0.5 eV beyond the gap, which wasn't calculated."]}, "run_times": {"this_property": ["r²SCAN+SOC single point with band energies, 3 runs (20 atoms, 48 k-points): from 18 s (bands at 42 k-points) to 30 s (bands at 116 k-points) on 16 vCPUs (AMD EPYC), summing to 70 s.", "BoltzTraP2, band interpolation and Boltzmann transport (20 atoms, 11 bands, 178 irreducible k-points): 5 s on 4 vCPUs (AMD EPYC).", "BoltzTraP2, band interpolation and search for valleys (20 atoms, 11 bands, 178 irreducible k-points): 3 s on 4 vCPUs (AMD EPYC).", "Together these used 19 vCPU-minutes."]}}